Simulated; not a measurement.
{"formula": "Na4CuTeO6", "space_group": "C2/c", "property": "orbital make-up of the electronic states", "method": {"name": "r²SCAN+U (U = 3 eV on Cu), with Löwdin's projections of the states", "program": "our DFT code", "known_error": "In our tests on eleven compounds of Cr to Ni, VASP's U, which acts on other orbitals than our DFT code's, gave the d states 1 to 9 points more of the valence edge, in one made the lowest empty state another band's, and moved the d states' centre up by up to 0.4 eV and the anion's p down by up to 0.6 in the five where those were compared, while another choice of orbitals often changes a share by 10 to 60% of itself."}, "notes": ["Our DFT code projects the states on free atoms' orbitals, made orthogonal by Löwdin's method, and our own script averages over energy, so counts and shares are approximate.", "A shell's centre is the mean energy of the middle 80% of its filled states, over all its element's atoms, and its marks are the means around their 10% and 90% points. Its count includes its share of the bonds, so a formally empty shell has one too.", "What a shell has below the lowest energy that is counted, as in the 2s bands of N, O and F, is left out, so its count can be short.", "Energies are from the valence-band top, and states are counted down to −12 eV, or −17 for Te 5s. A shell may have gaps between its marks, so its centre is a mean and needn't be a level. Weight in a distant band can pull a mark far out, and the centre too.", "The U lowers the filled states of the shell that it acts on and raises the empty ones, so these figures depend on its size.", "The shares of the highest filled and the lowest empty state are means over any states that are degenerate with them. Those within 0.3 eV can differ, since a flatter band nearby can outweigh that state.", "The rest of the states lies in shells that aren't named, such as most elements' outer s, or in no orbital, as between the atoms. Most metals' empty p shells aren't projected on, so their neighbours' counts and shares take in part of that weight.", "These states are calculated without spin–orbit coupling, which would split Te 5p.", "The remaining notes are on the crystal's structure and ground state.", "In our tests on ten oxides and oxychlorides of divalent Cu, the gap in r²SCAN with a U missed measured ones by 0.4 eV on average, and was from 1.0 too narrow to 0.4 too wide.", "r²SCAN+U can choose the wrong magnetic order, or give one to a crystal that really has none."], "caution": "The crystal's structure or ground state is in some doubt; see the notes after the results.", "structure": {"cell": {"a": 5.651, "b": 9.897, "c": 10.443, "beta": 104.72}, "sites": [["Na", "4e", 0, 0.224, 0.25], ["Na", "4e", 0, 0.5631, 0.25], ["Na", "8f", 0.2427, 0.413, 0.501], ["Cu", "4c", 0.25, 0.25, 0], ["Te", "4e", 0, 0.895, 0.25], ["O", "8f", 0.0744, 0.2464, 0.6299], ["O", "8f", 0.1076, 0.0298, 0.1498], ["O", "8f", 0.1715, 0.3803, 0.1264]], "relaxed_in": "r²SCAN+U (U = 3 eV on Cu)", "starting_structure": "a calculated one from the Open Quantum Materials Database"}, "values": {"filled_shells": {"Cu 3d": {"electrons_per_atom": 9.2, "centre_eV": -3.44, "lower_mark_eV": -5.3, "upper_mark_eV": -1.6}, "Te 5s": {"electrons_per_atom": 0.7, "centre_eV": -9.26, "lower_mark_eV": -9.5, "upper_mark_eV": -8.6}, "Te 5p": {"electrons_per_atom": 1.3, "centre_eV": -5.2, "lower_mark_eV": -6.0, "upper_mark_eV": -3.6}, "O 2p": {"electrons_per_atom": 5.2, "centre_eV": -2.4, "lower_mark_eV": -5.3, "upper_mark_eV": -0.8}}, "shares_within_0.3_eV_of_the_valence_band_top_percent": {"O 2p": 79, "Cu 3d": 18, "the rest": 3}, "shares_within_0.3_eV_of_the_conduction_band_bottom_percent": {"Cu 3d": 60, "O 2p": 34, "Te 5p": 1, "the rest": 5}, "shares_of_the_highest_filled_state_percent": {"O 2p": 80, "Cu 3d": 18, "the rest": 2}, "shares_of_the_lowest_empty_state_percent": {"Cu 3d": 61, "O 2p": 32, "Te 5p": 1, "the rest": 6}, "other_spins_edge_below_the_valence_band_top_eV": 0.29, "other_spins_edge_above_the_conduction_band_bottom_eV": 0.54, "top_and_bottom_have_opposite_spins": true}, "ground_state": {"method": "r²SCAN+U", "program": "our DFT code", "energy_above_hull_meV_per_atom": 0, "magnetic_order": "ferromagnetic", "kind_of_order_is_decided_in_this_method": false}, "notes_on_the_results": {"notes": ["The remaining notes are on the crystal's structure and ground state.", "The magnetic order is undecided, since the lowest states are too close to rank with confidence.", "The gap depends on the order: in r²SCAN+U and on the same k-points, another state, with opposed spins and no net moment, has a gap that is 0.10 eV wider.", "The electrons with a U may settle in several states, and this is the lowest that a search found in this cell."]}, "run_times": {"this_property": ["Our DFT code, r²SCAN+U single point with density of states (24 atoms, 108 k-points, 864-point k-mesh for the density of states, spin-polarised): 2.7 min on 16 vCPUs (Intel Xeon)."]}}